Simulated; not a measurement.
{"formula": "Cu2ZnSiS4", "space_group": "Pmn2_1", "property": "lattice thermal conductivity", "of": {"temperature_K": 300}, "method": {"name": "the phonons' Boltzmann equation with three-phonon, four-phonon and isotope scattering, and wave-like tunnelling between branches, on forces from r²SCAN", "program": "The DFT code, phono3py 4.13 and FourPhonon 1.3, with our own scripts for the force constants", "known_error": "In our test of r²SCAN near 300 K on 44 crystals that are bonded in three dimensions, it lay typically 13% above single crystals' measured values and 50% above polycrystals', and one in ten was off by a factor of 2."}, "notes": ["The conductivity is a mean over directions, for the perfect lattice as it is at 0 K, whether or not that survives to this temperature.", "The force constants were fitted to the forces in 86 randomly displaced supercells, with Born charges found by perturbation theory with r²SCAN.", "The strongest bonds set the cubic forces' share, which says little of a loosely held atom.", "The carriers' medians are weighted by the heat that each mode carries, and that of the free path needn't be the product of the other two. These medians follow whichever modes still carry the heat, so more scattering can raise them.", "Branches are counted from the lowest at each wavevector.", "The phonons' mesh has 441 wavevectors, and a listed mode's share of the heat is that of all its equivalent wavevectors together. The modes nearest Γ also stand for the longer waves that the mesh misses, so their shares, and those of the lowest frequencies, depend on the mesh.", "Tunnelling between branches is in the conductivity, and is left out of the shares of the heat and of the medians. Tunnelling isn't calculated again for any figure in grains, with one isotope or without four-phonon scattering.", "The grains' walls are taken to scatter every phonon.", "Wavevectors q are in the reciprocal axes of the conventional cell.", "The remaining notes are on the crystal's structure and ground state.", "r²SCAN puts Cu's and Ag's filled d levels too high, so such a compound's gap is typically 0.6 to 1.1 eV too narrow, and can close."], "values": {"conductivity_W_per_m_K": 7.7, "conductivity_by_axis_W_per_m_K": {"a": 7.9, "b": 6.6, "c": 8.6}, "isotopically_pure_conductivity_W_per_m_K": 7.8, "conductivity_in_100_nm_grains_W_per_m_K": 2.7, "lattice_thermal_diffusivity_mm2_per_s": 3.8, "isochoric_heat_capacity_MJ_per_m3_K": 2.03, "heat_carriers": {"median_free_path_nm": 200, "median_speed_km_per_s": 2.7, "median_lifetime_ps": 61, "percent_of_heat_capacity_that_carries_half_the_heat": 0.26}, "frequency_below_which_heat_is_carried_cm-1": {"50%": 40, "90%": 63}, "percent_of_heat_by_frequency_cm-1": {"0 to 20": 16, "20 to 30": 15, "30 to 40": 21, "40 to 50": 20, "50 to 60": 14, "60 to 70": 7, "70 to 80": 3, "over 80": 4}, "percent_of_heat_by_branch": {"1": 35, "2": 34, "3": 25, "4": 1, "5": 1, "6": 0, "7 to 48": 4}, "modes_that_carry_the_most_heat": [{"branch": 3, "at": "q = (0, 0, 1/9)", "equivalent_wavevectors": 2, "frequency_cm-1": 40, "speed_km_per_s": 6.3, "lifetime_ps": 90, "percent_of_heat": 5.0}, {"branch": 3, "at": "q = (1/7, 0, 1/9)", "equivalent_wavevectors": 4, "frequency_cm-1": 50, "speed_km_per_s": 5.3, "lifetime_ps": 63, "percent_of_heat": 4.6}, {"branch": 1, "at": "q = (1/7, 0, 0)", "equivalent_wavevectors": 2, "frequency_cm-1": 19, "speed_km_per_s": 2.8, "lifetime_ps": 350, "percent_of_heat": 4.3}, {"branch": 2, "at": "q = (1/7, 0, 0)", "equivalent_wavevectors": 2, "frequency_cm-1": 20, "speed_km_per_s": 3.0, "lifetime_ps": 300, "percent_of_heat": 4.1}, {"branch": 2, "at": "q = (0, 0, 1/9)", "equivalent_wavevectors": 2, "frequency_cm-1": 16, "speed_km_per_s": 2.6, "lifetime_ps": 380, "percent_of_heat": 3.7}, {"branch": 1, "at": "q = (0, 0, 1/9)", "equivalent_wavevectors": 2, "frequency_cm-1": 16, "speed_km_per_s": 2.6, "lifetime_ps": 350, "percent_of_heat": 3.4}, {"branch": 1, "at": "q = (0, 1/7, 0)", "equivalent_wavevectors": 2, "frequency_cm-1": 21, "speed_km_per_s": 2.8, "lifetime_ps": 220, "percent_of_heat": 3.3}, {"branch": 3, "at": "q = (1/7, 0, 0)", "equivalent_wavevectors": 2, "frequency_cm-1": 37, "speed_km_per_s": 5.3, "lifetime_ps": 72, "percent_of_heat": 3.2}], "heat_capacity_weighted_anharmonic_linewidth_percent_of_frequency": 2.3, "cubic_forces_at_classical_thermal_displacements_percent_of_harmonic": 20, "four_phonon_percent_of_heat_carrying_phonons_scattering": 12, "tunnelling_percent_of_conductivity": 2}, "structure": {"cell": {"a": 7.311, "b": 6.411, "c": 6.116}, "sites": [["Cu", "4b", 0.248, 0.1718, 0], ["Zn", "2a", 0, 0.3482, 0.4907], ["Si", "2a", 0, 0.6703, 0.9897], ["S", "2a", 0, 0.3554, 0.8739], ["S", "2a", 0, 0.6803, 0.3405], ["S", "4b", 0.2371, 0.8341, 0.8712]], "relaxed_in": "r²SCAN", "starting_structure": "a measured one from the Crystallography Open Database"}, "ground_state": {"method": "r²SCAN", "program": "dft", "energy_above_hull_meV_per_atom": 0, "magnetic_order": "none"}, "notes_on_the_results": {"notes": ["The conductivity would be 14% higher without four-phonon scattering, and unchanged in the relaxation-time approximation.", "Our own correction for the longest sound waves, which phono3py's mesh samples poorly, gives 22% of the conductivity.", "A separate calculation of its harmonic spectrum, by frozen waves, found no imaginary mode at its own wavevectors."]}, "run_times": {"this_property": ["Drawing of randomly displaced supercells: 2 s on 4 vCPUs (AMD EPYC).", "r²SCAN single point, 90 runs: from 12 s (48 atoms, 2×2×2 k-mesh) to 2.3 min (80 atoms, 2×2×2 k-mesh) on 16 vCPUs, summing to 47 min.", "r²SCAN DFPT permittivity and Born charges with their ground state (16 atoms, 54 k-points, 360-point k-mesh for the field's response in a reduced basis): 7.2 min on 16 vCPUs (Intel Xeon).", "phono3py and FourPhonon, phonon Boltzmann transport with three-phonon scattering and randomly sampled four-phonon processes, after a fit of force constants to given forces (16 atoms, 441 three-phonon q-points): 4.2 min on 16 vCPUs (AMD EPYC).", "Together these used 16 vCPU-hours."]}}